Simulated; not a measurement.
{"formula": "LaB4", "space_group": "P4/mbm", "property": "relaxed structure and ground state", "method": {"name": "PBE0", "program": "dft", "in_general": "The crystal is relaxed with density functional theory in a plane-wave PAW code, using PBE0, a hybrid functional with a quarter of exact exchange, with spin. DFT starts from a learned potential's guess (PET-MAD or PET-OMat) where that lies near the starting structure, and from the starting structure too where the guess goes far. A few collinear magnetic orders are tried wherever a moment survives, and the relaxation keeps the starting symmetry unless such an order lowers it. All this is at 0 K, for perfectly ordered crystals, without zero-point energy, spin–orbit coupling, a Hubbard U or long-range dispersion forces. Here r²SCAN relaxes each crystal first and searches its magnetic orders. PBE0 then relaxes it again on a coarser k-mesh, and its energy is corrected to the usual mesh by the change that r²SCAN shows between the two. In HSE06, where we tested it, that leaves an error of about 2 meV per atom in an insulator, and up to 20 in a metal. Where both functionals give a crystal no moments and a gap of over 0.15 eV, and r²SCAN shows that the coarser mesh displaces its structure, that is corrected in the same way."}, "notes": ["PBE0 began from r²SCAN's result, and ran on a coarser k-mesh. Its energy is corrected to the usual mesh by the change that r²SCAN shows between the two, which in a metal leaves it uncertain by 5 to 20 meV per atom."], "caution": "Some of these results are doubtful; see the notes after them.", "values": {"volume_Å3_per_atom": 11.09, "density_g_per_cm3": 5.46, "formation_energy_eV_per_atom": -0.617, "magnetic_order": "none"}, "structure": {"cell": {"a": 7.293, "c": 4.17}, "sites": [["La", "4g", 0.1829, 0.6829, 0], ["B", "4e", 0, 0, 0.2075], ["B", "4h", 0.4116, 0.9116, 0.5], ["B", "8j", 0.0391, 0.1726, 0.5]], "relaxed_in": "PBE0", "starting_structure": "a measured one from the Crystallography Open Database", "before_relaxation": {"space_group": "P4/mbm", "cell": {"a": 7.324, "c": 4.181}, "sites": [["La", "4g", 0.1834, 0.6834, 0], ["B", "4e", 0, 0, 0.2088], ["B", "4h", 0.4116, 0.9116, 0.5], ["B", "8j", 0.0394, 0.1743, 0.5]]}}, "measured": ["Measured at an unlisted temperature: a = 7.324 Å and c = 4.181 Å (Kato et al., Acta Crystallographica B, 1974; COD 2105437). The relaxed volume is 1.1% smaller. In the measured cell, the relaxed fractional coordinates put every atom within 0.02 Å of its measured place."], "notes_on_the_results": {"notes": ["Relaxed LaB₄: space group P4/mbm, 20 atoms in the primitive cell, 11.09 Å³ per atom, 5.46 g/cm³", "Neighbours: La has 18 B at 2.81 to 3.15 Å and 5 La (1 at 3.77 and 4 at 3.78 Å). B1 has 5 B (1 at 1.73 and 4 at 1.78 Å) and 4 La at 2.81 Å. B2 has 3 B (2 at 1.78 and 1 at 1.82 Å) and 6 La (4 at 2.96 and 2 at 3.15 Å). B3 has 5 B (3 at 1.78 and 2 at 1.83 Å) and 4 La (2 at 2.84 and 2 at 2.91 Å).", "Formation energy: −0.617 eV per atom, from double hcp La (space group P6_3/mmc) and α-rhombohedral B (space group R-3m).", "Magnetism: no moments.", "r²SCAN had relaxed the crystal to 11.23 Å³ per atom.", "Band gap (PBE0): not settled. The run ends with no gap, but an unscreened hybrid keeps a slight overlap of bands that its start had, so a gap of a few tenths of an eV isn't ruled out."]}, "run_times": {"this_calculation": ["r²SCAN single point, 4 runs (20 atoms): from 7 s (160 k-points, light settings) to 11 s (54 k-points, spin-polarised) on 4 vCPUs (AMD EPYC), summing to 35 s.", "r²SCAN single point, 2 runs (20 atoms, 384 k-points): 5 to 7 s each on 16 vCPUs.", "r²SCAN relaxation (20 atoms, 160 k-points, 6 steps): 6 s on 16 vCPUs (AMD EPYC).", "PBE0 relaxation (20 atoms, 54 k-points, 6 steps): 3.1 min on 16 vCPUs (AMD EPYC).", "Together these used 57 vCPU-minutes."]}}